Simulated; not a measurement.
{"formula": "MgF2", "space_group": "P4_2/mnm", "property": "the electronic and static permittivities, Born charges and optical vibrations at Γ", "method": {"name": "a repeat of the dielectric response, starting from the crystal as relaxed in r²SCAN", "program": "VASP 6.6.1", "run_in": "r²SCAN", "the_first_calculation_was_run_in": "r²SCAN", "as_run": ["VASP calculated the response to a field from finite fields, and the vibrations at Γ from displacements in r²SCAN, for the crystal as our DFT code relaxed it."], "by_quantity": ["birefringence: r²SCAN, of the electrons alone, at long wavelengths; in size", "refractive index: r²SCAN, of the electrons alone, at long wavelengths"], "the_first_calculation_in_general": "Perturbation theory gives the electronic permittivity and, except in most magnets, the Born charges. Where it can't take the ground state's functional, another stands in. Harmonic vibrations give the ions' part. Against measurements, r²SCAN's electronic permittivity was typically 5% off (HSE06's 2%), at worst 31% high or 66% low, and the top frequency 3%. Across 120 crystals, r²SCAN's static permittivity was typically 4% off below 20, and 21% above. Our DFT code gives the electrons' response and force constants. A repeat uses VASP. Our own scripts take slopes where runs give only forces or Berry phases, impose symmetry and sum rules, find the modes, and apply Gonze and Lee's formulas.", "caveats": ["VASP's response to a field is on a fixed k-mesh, and unlike our DFT code's has no test of its own error."]}, "notes": ["VASP calculated the response to a field from finite fields, and the vibrations at Γ from displacements in r²SCAN, for the crystal as our DFT code relaxed it.", "VASP's response to a field is on a fixed k-mesh, and unlike our DFT code's has no test of its own error. We set its finite fields up to 2.5 times as strong as those from which VASP warns of tunnelling."], "values": {"electronic_permittivity": 1.92, "static_permittivity": 5.1, "refractive_index": 1.385, "birefringence": 0.011, "lowest_optical_vibration_at_Γ_in_cm⁻¹": 90, "highest_vibration_at_Γ_without_the_longitudinal_shift_in_cm⁻¹": 519, "highest_vibration_at_Γ_with_the_longitudinal_shift_in_cm⁻¹": 628}, "structure": {"cell": {"a": 4.622, "c": 3.047}, "sites": [["Mg", "2a", 0, 0, 0], ["F", "4f", 0.3029, 0.3029, 0]], "relaxed_in": "r²SCAN", "starting_structure": "a measured one from the Crystallography Open Database"}, "notes_on_the_results": {"notes": ["Electronic permittivity ε∞, with the ions held: 1.91 in the plane of a and b and 1.94 along c, with a mean of 1.92. Well below the gap and above the vibrations, the mean gives a refractive index of 1.385, and the birefringence is 0.011, with the higher index for a field along c.", "Born charges in e, as means over directions: Mg +2.01, F −1.01 (principal values −1.19, −1.04 and −0.79).", "Static permittivity, with the ions free and the cell held: 5.31 in the plane of a and b and 4.59 along c, with a mean of 5.07. Of the 3.15 that the ions add to the mean, 1.37 comes from the vibration at 249 cm⁻¹ (kinetic energy 71% F and 29% Mg), 0.88 from that at 407 cm⁻¹ (61% Mg and 39% F) and 0.80 from that at 462 cm⁻¹ (65% F and 35% Mg). The polar vibrations' mean frequency, weighted by what each adds and taken over inverse squares, is 315 cm⁻¹.", "Optical vibrations at Γ, without the longitudinal shift, in cm⁻¹: 90, 209, 249* (×2), 297 (×2), 301, 407*, 414, 419* (×2), 430, 462* (×2), 519. Those marked * are infrared-active. The lowest one's kinetic energy is 100% F, and the highest one's 100% F. With the field that a long polar wave brings, the highest frequency in any direction is 628 cm⁻¹, and that vibration's kinetic energy is 53% Mg and 47% F."]}, "run_times": {"this_calculation": ["VASP, r²SCAN finite-field permittivity and Born charges with their ground state (6 atoms, 96 k-points): 5.3 min on 16 vCPUs (AMD EPYC).", "VASP, r²SCAN forces in one displaced cell for Γ phonons, 8 runs (6 atoms, 128 k-points): 14 to 20 s each on 16 vCPUs, summing to 2.3 min.", "Together these used 2.0 vCPU-hours."]}}